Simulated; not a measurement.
{"formula": "RaVSe3", "space_group": "Cmc2_1", "property": "refractive index and optical absorption", "method": {"name": "r²SCAN+rVV10 by independent particles, moved to HSE06's gap, without excitons, local fields, phonons or spin–orbit coupling", "program": "dft", "known_error": "We have no test on magnets, and in our tests on 54 other crystals with direct gaps over 1.2 eV, it missed the refractive index measured below the gap by 3% on average."}, "notes": ["HSE06 can open a false gap in a magnetic chalcogenide, pnictide or intermetallic compound of V, Cr, Fe, Co or Ni that is really a metal, or make a real gap far too wide: in one of our tests three times the measured one.", "The onsets share the error of HSE06's gap. In our tests on 44 magnetic insulators of 3d metals, HSE06 missed the measured gap, mostly an edge of absorption, by 0.7 eV on average, and was usually too wide.", "The remaining notes are on the crystal's structure and ground state.", "Nearly all the compounds of Ra from which the hull is built are copies of like elements' compounds, so a missing competing phase is likelier than usual.", "r²SCAN+rVV10 can choose the wrong magnetic order, or give one to a crystal that really has none."], "caution": "Some of these results are doubtful; see the notes after them.", "structure": {"cell": {"a": 7.201, "b": 12.156, "c": 5.942}, "sites": [["Ra", "4a", 0, 0.1624, 0], ["V", "4a", 0, 0.4725, 0.274], ["Se", "4a", 0, 0.3251, 0.5125], ["Se", "8b", 0.2407, 0.4197, 0.9908]], "relaxed_in": "r²SCAN+rVV10", "starting_structure": "a guess, made by putting other elements into another crystal's structure, with its cell estimated from like compounds, by learned potentials and a fit to DFT's volumes"}, "values": {"refractive_index_at_long_wavelengths": 3.81, "electronic_permittivity": 14.5, "refractive_index_at_589_nm": 2.96, "refractive_index_at_589_nm_by_polarisation": {"along a": 3.02, "along b": 3.1, "along c": 2.86}, "birefringence_at_long_wavelengths": 0.657, "birefringence_at_589_nm": 0.235, "abbe_number": null, "onset_of_direct_absorption_at_1_per_μm_eV": 0.55, "onset_above_band_gap_eV": 0.21, "onset_of_direct_absorption_at_10_per_μm_eV": 0.75, "direct_absorption_at_589_nm_per_μm": 27, "efficiency_of_an_ideal_solar_cell_0.5_μm_thick_by_direct_absorption_percent": 6.4}, "ground_state": {"method": "r²SCAN+rVV10", "program": "dft", "energy_above_hull_meV_per_atom": 0, "magnetic_order": "ferromagnetic"}, "notes_on_the_results": {"notes": ["Every transition is moved up by 0.31 eV, which makes the least direct gap 0.50 eV, as in HSE06. The band gap in HSE06 is 0.34 eV, and without phonons nothing is absorbed between the two.", "The transition across r²SCAN+rVV10's least direct gap, at Γ, is weak: its Kane energy 2|p|²/m is 0.08 eV, as a mean over polarisations (0.00 along a, 0.00 along b and 0.24 along c). The first transition at that point whose mean Kane energy is 1 eV or more lies 0.85 eV higher.", "The polarisations' onsets lie close together: their spread, from where one reaches 1 per μm to where all do, is 0.07 eV.", "Up to 7 eV, the mean ε₂, smoothed by 0.1 eV, has peaks of 10 at 0.8 eV, 7.4 at 1.7 eV, 7.9 at 2.8 eV and 7.7 at 3.7 eV.", "Light of 589 nm lies above the direct gap, so the index there is the real part of a complex one, which we haven't tested and which can change fast with the wavelength. The mean index doesn't rise from 656 nm to 486, where it is 3.13 and 3.12, so it has no Abbe number.", "Sunlight (AM1.5G) offers 68.1 mA/cm² above the band gap of 0.34 eV, of which a film 500 nm thick on a mirror, with no reflection at its front, absorbs 65.2 by direct transitions. With only the radiative loss of a perfect absorber with that gap, a film's efficiency would be 6.4%. That is as uncertain as the absorption near the edge.", "The shift exceeds the gap that it corrects, so the strength of the absorption near the edge is uncertain. Where that absorption is strong, the index is uncertain too, even at long wavelengths. In a magnet one shift for all transitions is crude, and those within an ion's own shell, which colour many such crystals, are missing.", "The remaining notes are on the crystal's structure and ground state.", "Calculated moments can open a gap as narrow as this crystal's in one that is really a metal, as r²SCAN's do in TaSe₂, though a real gap may also be wider."]}, "run_times": {"this_property": ["HSE06 single point with band energies, 3 runs (10 atoms, 36 k-points, spin-polarised): from 50 s (bands at 7 k-points) to 67 s (bands at 8 k-points) on 32 vCPUs (Intel Xeon), summing to 3.0 min.", "PBEsol+U single point, 5 runs (10 atoms, 12 k-points, spin-polarised): 20 to 93 s each on 4 vCPUs, summing to 3.3 min.", "PBEsol+U search for the lowest filling of the orbitals (10 atoms, 12 k-points, spin-polarised, light settings): 82 s on 4 vCPUs (AMD EPYC).", "HSE06 single point (10 atoms, 36 k-points, spin-polarised): 79 s on 16 vCPUs (Intel Xeon).", "r²SCAN+rVV10 single point with independent-particle optics, 2 runs (10 atoms, 336 k-points, spin-polarised): 96 s (1 k-point for the optics, 34 empty bands) and 28 min (68 empty bands, k·p interpolation between the k-points) on 16 vCPUs (Intel Xeon).", "Together these used 10 vCPU-hours."]}}